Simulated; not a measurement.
{"formula": "C32H26O8", "space_group": "P-1", "property": "electric field gradients and quadrupole couplings", "method": {"name": "r²SCAN+rVV10", "program": "dft", "known_error": "In our tests on 74 crystals, 83 quadrupole couplings of various elements lay typically 10% from the measured ones, and within 25% four times in five, though small ones can be far off."}, "notes": ["The gradients are for atoms at rest. Vzz is the tensor's principal value of largest size. A coupling is the size of eQVzz/h, for the isotope's tabulated quadrupole moment Q (Stone, IAEA, INDC(NDS)-0833, 2021). A site's number counts its element's sites in the structure's order.", "Our tests had no ²H. Where water or a CH₃, NH₃ or NH₄ group turns, a measured coupling is an average, and can be far smaller."], "caution": "Some of these results are doubtful; see the notes after them.", "values": {"sites": {"C1": {"Vzz_1e21_V_per_m2": 2.58, "asymmetry": 0.16}, "C2": {"Vzz_1e21_V_per_m2": 5.28, "asymmetry": 0.14}, "C3": {"Vzz_1e21_V_per_m2": -3.87, "asymmetry": 0.46}, "C4": {"Vzz_1e21_V_per_m2": 2.97, "asymmetry": 0.27}, "C5": {"Vzz_1e21_V_per_m2": 2.98, "asymmetry": 0.16}, "C6": {"Vzz_1e21_V_per_m2": 2.25, "asymmetry": 0.49}, "C7": {"Vzz_1e21_V_per_m2": 2.77, "asymmetry": 0.14}, "C8": {"Vzz_1e21_V_per_m2": 2.95, "asymmetry": 0.23}, "C9": {"Vzz_1e21_V_per_m2": 0.7, "asymmetry": 0.1}, "C10": {"Vzz_1e21_V_per_m2": 1.41, "asymmetry": 0.2}, "C11": {"Vzz_1e21_V_per_m2": 3.02, "asymmetry": 0.86}, "C12": {"Vzz_1e21_V_per_m2": 2.95, "asymmetry": 0.2}, "C13": {"Vzz_1e21_V_per_m2": 2.65, "asymmetry": 0.94}, "C14": {"Vzz_1e21_V_per_m2": 2.46, "asymmetry": 0.37}, "C15": {"Vzz_1e21_V_per_m2": 0.92, "asymmetry": 0.98}, "C16": {"Vzz_1e21_V_per_m2": -2.64, "asymmetry": 0.1}, "H1": {"Vzz_1e21_V_per_m2": 2.7, "asymmetry": 0.08, "isotope": "2H", "quadrupole_coupling_size_MHz": 0.187, "highest_NQR_line_MHz": 0.144}, "H2": {"Vzz_1e21_V_per_m2": 2.88, "asymmetry": 0.06, "isotope": "2H", "quadrupole_coupling_size_MHz": 0.199, "highest_NQR_line_MHz": 0.152}, "H3": {"Vzz_1e21_V_per_m2": 2.65, "asymmetry": 0.08, "isotope": "2H", "quadrupole_coupling_size_MHz": 0.183, "highest_NQR_line_MHz": 0.141}, "H4": {"Vzz_1e21_V_per_m2": 2.83, "asymmetry": 0.03, "isotope": "2H", "quadrupole_coupling_size_MHz": 0.196, "highest_NQR_line_MHz": 0.148}, "H5": {"Vzz_1e21_V_per_m2": 2.87, "asymmetry": 0.07, "isotope": "2H", "quadrupole_coupling_size_MHz": 0.198, "highest_NQR_line_MHz": 0.152}, "H6": {"Vzz_1e21_V_per_m2": 2.94, "asymmetry": 0.07, "isotope": "2H", "quadrupole_coupling_size_MHz": 0.203, "highest_NQR_line_MHz": 0.156}, "H7": {"Vzz_1e21_V_per_m2": 2.82, "asymmetry": 0.03, "isotope": "2H", "quadrupole_coupling_size_MHz": 0.195, "highest_NQR_line_MHz": 0.148}, "H8": {"Vzz_1e21_V_per_m2": 2.83, "asymmetry": 0.04, "isotope": "2H", "quadrupole_coupling_size_MHz": 0.195, "highest_NQR_line_MHz": 0.148}, "H9": {"Vzz_1e21_V_per_m2": 2.89, "asymmetry": 0.06, "isotope": "2H", "quadrupole_coupling_size_MHz": 0.2, "highest_NQR_line_MHz": 0.153}, "H10": {"Vzz_1e21_V_per_m2": 2.9, "asymmetry": 0.09, "isotope": "2H", "quadrupole_coupling_size_MHz": 0.2, "highest_NQR_line_MHz": 0.155}, "H11": {"Vzz_1e21_V_per_m2": 2.91, "asymmetry": 0.05, "isotope": "2H", "quadrupole_coupling_size_MHz": 0.201, "highest_NQR_line_MHz": 0.153}, "H12": {"Vzz_1e21_V_per_m2": 2.7, "asymmetry": 0.19, "isotope": "2H", "quadrupole_coupling_size_MHz": 0.187, "highest_NQR_line_MHz": 0.149}, "H13": {"Vzz_1e21_V_per_m2": 2.88, "asymmetry": 0.06, "isotope": "2H", "quadrupole_coupling_size_MHz": 0.199, "highest_NQR_line_MHz": 0.152}, "O1": {"Vzz_1e21_V_per_m2": 15.2, "asymmetry": 0.26, "Vzz_axis": "at 33° to its shortest bond (to C)", "isotope": "17O", "quadrupole_coupling_size_MHz": 9.4, "highest_NQR_line_MHz": 2.78}, "O2": {"Vzz_1e21_V_per_m2": 18.4, "asymmetry": 0.86, "Vzz_axis": "at 29° to its shortest bond (to C)", "isotope": "17O", "quadrupole_coupling_size_MHz": 11.4, "highest_NQR_line_MHz": 3.08}, "O3": {"Vzz_1e21_V_per_m2": -13.4, "asymmetry": 0.27, "Vzz_axis": "at 87° to its shortest bond (to C)", "isotope": "17O", "quadrupole_coupling_size_MHz": 8.27, "highest_NQR_line_MHz": 2.45}, "O4": {"Vzz_1e21_V_per_m2": 14.4, "asymmetry": 0.55, "Vzz_axis": "along c", "isotope": "17O", "quadrupole_coupling_size_MHz": 8.92, "highest_NQR_line_MHz": 2.54}}}, "structure": {"cell": {"a": 6.089, "b": 9.508, "c": 11.159, "alpha": 68.54, "beta": 80.27, "gamma": 85.92}, "sites": [["C", "2i", 0.0396, 0.0689, 0.1143], ["C", "2i", 0.0552, 0.7664, 0.6334], ["C", "2i", 0.0668, 0.2254, 0.7148], ["C", "2i", 0.0884, 0.2169, 0.0256], ["C", "2i", 0.0759, 0.6742, 0.9991], ["C", "2i", 0.1537, 0.8097, 0.2214], ["C", "2i", 0.1831, 0.9677, 0.8197], ["C", "2i", 0.2045, 0.9535, 0.1379], ["C", "2i", 0.2367, 0.86, 0.5326], ["C", "2i", 0.2328, 0.1178, 0.7336], ["C", "2i", 0.2357, 0.3859, 0.364], ["C", "2i", 0.2944, 0.7089, 0.9323], ["C", "2i", 0.3008, 0.4271, 0.568], ["C", "2i", 0.3469, 0.8516, 0.8439], ["C", "2i", 0.3624, 0.4464, 0.4361], ["C", "2i", 0.4367, 0.4779, 0.6326], ["H", "2i", 0.0604, 0.1672, 0.3219], ["H", "2i", 0.0389, 0.5625, 0.071], ["H", "2i", 0.1193, 0.674, 0.7113], ["H", "2i", 0.1671, 0.9478, 0.4537], ["H", "2i", 0.2569, 0.2422, 0.974], ["H", "2i", 0.2785, 0.7206, 0.2373], ["H", "2i", 0.3336, 0.9133, 0.5778], ["H", "2i", 0.3472, 0.789, 0.4907], ["H", "2i", 0.3732, 0.9803, 0.0873], ["H", "2i", 0.4024, 0.1462, 0.6849], ["H", "2i", 0.4241, 0.6227, 0.951], ["H", "2i", 0.4831, 0.4998, 0.7863], ["H", "2i", 0.516, 0.8767, 0.7928], ["O", "2i", 0.0681, 0.2979, 0.4351], ["O", "2i", 0.0954, 0.3742, 0.6343], ["O", "2i", 0.2888, 0.4116, 0.2465], ["O", "2i", 0.3664, 0.4548, 0.7587]], "relaxed_in": "r²SCAN+rVV10", "starting_structure": "a measured one from the Crystallography Open Database"}, "ground_state": {"method": "r²SCAN+rVV10", "program": "dft", "energy_above_hull_meV_per_atom": 207, "magnetic_order": "none"}, "notes_on_the_results": {"notes": ["By Löwdin's projections, O1's p orbital along the axis of Vzz holds 1.28 electrons, and the two across it 1.70 each on average; O2's p orbital along the axis of Vzz holds 1.25 electrons, and the two across it 1.73 each on average; O4's p orbital along the axis of Vzz holds 1.34 electrons, and the two across it 1.75 each on average. These counts move charge from anions to cations, so they compare only between sites with like neighbours, and to about 0.03 electron. In our tests such counts followed large changes of a gradient, but not always those of about 10%.", "Where the asymmetry is near 1, Vzz's sign and axis say little.", "The remaining notes are on the crystal's structure and ground state.", "In our tests on crystals of molecules, so narrow a gap in r²SCAN+rVV10 was typically 25 to 40% narrower than HSE06's, which may itself be too narrow."]}, "run_times": {"this_property": ["r²SCAN+rVV10 single point with electric field gradients (66 atoms, 72 k-points): 18 s on 16 vCPUs (AMD EPYC).", "r²SCAN+rVV10 single point (66 atoms, 72 k-points): 60 s on 16 vCPUs (Intel Xeon).", "Together these used 21 vCPU-minutes."]}}